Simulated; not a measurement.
{"formula": "C17H15NO5", "space_group": "P-1", "property": "Bader charges", "method": {"name": "r²SCAN+rVV10, with Bader's analysis of the density", "program": "our DFT code", "known_error": "In our tests on over 100 crystals, our DFT code's and VASP's mean charges of an element differed by 0.01 e in the median, and by about 0.3 e at most, in perchlorates, where our DFT code's match a calculation with all the electrons."}, "notes": ["Sites are numbered by element in the order of the structure's list, and are given only where an element's atoms differ by 0.05 e or more.", "A Bader charge is not an oxidation state: in a salt it's usually smaller, and in an alloy it also counts how the atoms share the space.", "Our own script averages the atoms' charges, and gives any maximum of the density on a bond between two like atoms of a non-metal or metalloid to those atoms.", "The remaining notes are on the crystal's structure and ground state.", "In a crystal of molecules, the gap in r²SCAN+rVV10 was typically 35 to 45% narrower than by G₀W₀ in our tests."], "structure": {"cell": {"a": 6.784, "b": 10.418, "c": 10.773, "alpha": 68.12, "beta": 78.65, "gamma": 79.24}, "sites": [["C", "2i", 0.0348, 0.3353, 0.009], ["C", "2i", 0.0759, 0.1835, 0.0068], ["C", "2i", 0.1898, 0.3373, 0.2188], ["C", "2i", 0.1888, 0.3847, 0.8773], ["C", "2i", 0.2131, 0.3007, 0.0966], ["C", "2i", 0.2351, 0.5035, 0.3079], ["C", "2i", 0.2303, 0.2327, 0.8749], ["C", "2i", 0.2425, 0.9676, 0.503], ["C", "2i", 0.2403, 0.1946, 0.754], ["C", "2i", 0.2452, 0.0463, 0.5812], ["C", "2i", 0.2513, 0.1486, 0.0937], ["C", "2i", 0.2891, 0.8236, 0.5552], ["C", "2i", 0.2952, 0.9797, 0.712], ["C", "2i", 0.3408, 0.7562, 0.6851], ["C", "2i", 0.3451, 0.8343, 0.7628], ["C", "2i", 0.3649, 0.3506, 0.9639], ["C", "2i", 0.4061, 0.198, 0.9617], ["H", "2i", 0.0395, 0.8831, 0.9773], ["H", "2i", 0.113, 0.6095, 0.9695], ["H", "2i", 0.0761, 0.5084, 0.3524], ["H", "2i", 0.0927, 0.2204, 0.7177], ["H", "2i", 0.1641, 0.4782, 0.7894], ["H", "2i", 0.2003, 0.0184, 0.4028], ["H", "2i", 0.2064, 0.1578, 0.5393], ["H", "2i", 0.2761, 0.0545, 0.1807], ["H", "2i", 0.2848, 0.6062, 0.2683], ["H", "2i", 0.3268, 0.4329, 0.3845], ["H", "2i", 0.3539, 0.2469, 0.6718], ["H", "2i", 0.3735, 0.6439, 0.7242], ["H", "2i", 0.3809, 0.7853, 0.8651], ["H", "2i", 0.4791, 0.4181, 0.9474], ["H", "2i", 0.4456, 0.8581, 0.0579], ["O", "2i", 0.1081, 0.2703, 0.3291], ["O", "2i", 0.2292, 0.803, 0.361], ["O", "2i", 0.263, 0.4569, 0.1944], ["O", "2i", 0.2979, 0.0459, 0.797], ["O", "2i", 0.3049, 0.6136, 0.527], ["N", "2i", 0.2733, 0.7417, 0.4766]], "relaxed_in": "r²SCAN+rVV10", "starting_structure": "a measured one from the Crystallography Open Database"}, "values": {"mean_charges_e": {"C": 0.19, "H": 0.07, "O": -0.91, "N": 0.31}, "charges_of_unlike_sites_e": {"C1": -0.01, "C2": -0.03, "C3": 1.62, "C4": -0.04, "C5": -0.01, "C6": 0.41, "C7": 0.03, "C8": 0.02, "C9": 0.45, "C10": 0.01, "C11": -0.02, "C12": 0.28, "C13": 0.55, "C14": 0.01, "C15": 0.0, "C16": -0.04, "C17": -0.03, "H1": 0.05, "H2": 0.05, "H3": 0.06, "H4": 0.06, "H5": 0.06, "H6": 0.13, "H7": 0.1, "H8": 0.07, "H9": 0.08, "H10": 0.06, "H11": 0.04, "H12": 0.1, "H13": 0.07, "H14": 0.07, "H15": 0.05, "O1": -1.24, "O2": -0.52, "O3": -1.16, "O4": -1.15, "O5": -0.51}, "mean_basin_volumes_Å3": {"C": 9.0, "H": 6.4, "O": 15.7, "N": 7.2}}, "ground_state": {"method": "r²SCAN+rVV10", "program": "our DFT code", "energy_above_hull_meV_per_atom": 440, "magnetic_order": "none"}, "notes_on_the_results": {"notes": ["The basins leave out 3% of the cell, where the density is under 0.001 electrons per bohr³."]}, "run_times": {"this_property": ["Our DFT code, r²SCAN+rVV10 single point with Bader charges (76 atoms, 72 k-points): 75 s on 16 vCPUs (Intel Xeon)."]}}